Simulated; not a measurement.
{"formula": "YZr2Ti2", "space_group": "P4/mbm", "property": "altermagnetism and spin splitting", "method": {"name": "r²SCAN", "program": "The DFT code and BoltzTraP2 26.3.1", "known_error": "Its classing of a given order agreed with a second analysis for all 137 antiferromagnets in our tests, and r²SCAN overstated the largest splitting by 40% in the one metal that we set against photoemission (Yang et al., arXiv:2405.12575)."}, "caution": "The crystal's structure or ground state is in some doubt; see the notes after the results.", "values": {"is_altermagnet": true, "largest_spin_moment_within_a_sphere_μB": 0.46, "wave_type": "d", "mean_splitting_in_the_top_1_eV_of_filled_states_eV": 0.029, "mean_splitting_in_the_bottom_1_eV_of_empty_states_eV": 0.031, "largest_splitting_in_those_filled_states_eV": 0.204, "largest_spin_polarisation_of_a_current_percent": 8, "is_clearly_below_other_sorts_of_order": false, "best_other_order_less_best_altermagnet_meV_per_magnetic_atom": 2.1}, "structure": {"cell": {"a": 8.207, "c": 3.393}, "sites": [["Y", "2a", 0, 0, 0], ["Zr", "4h", 0.168, 0.668, 0.5], ["Ti", "4g", 0.3784, 0.8784, 0]], "relaxed_in": "r²SCAN", "starting_structure": "a calculated one from the Alexandria database"}, "ground_state": {"method": "r²SCAN", "program": "dft", "energy_above_hull_meV_per_atom": 120, "magnetic_order": "antiferromagnetic"}, "notes_on_the_results": {"notes": ["In the calculated order, spins are parallel out to 4.41 Å, and opposed in all of the Ti–Ti pairs at 4.61 Å and in all at 5.73 Å. The real crystal's pattern can be another.", "It is an altermagnet, of d-wave type. No translation or inversion takes one spin's atoms to the other's, but a fourfold rotation does. So the two spins' bands are split, with a sign that changes across two surfaces through Γ. Of the orders that were searched, the best that isn't an altermagnet lies 4.7 meV per Ti higher. That compares the best order of each sort on the structure and k-points of the search's rougher runs, and so leaves out what each gains by relaxing. An order that alternates from cell to cell is no altermagnet. For each of the 5 distinct ways to double the cell, the one that is most like this order was also run, with no atom moved from this order's own relaxed structure. The lowest of those, which alternates across the (101) planes, lies within 4 meV per Ti of it, which is too close to rank. Of the others, 1 couldn't be compared, since it turned into an altermagnet as the electrons converged. The energy that is given for the best other order counts the lowest of the doubled cells too.", "The splittings leave out spin–orbit coupling, and are between each band and the same band of the other spin at its k-point. A mean splitting is over a mesh of 1,009 k-points that is skewed to keep off the planes where symmetry allows no splitting. The largest splitting found in the top 1 eV of the filled states is 0.20 eV, between −0.47 and −0.26 eV from the Fermi level, at a point near k = (0.38, 0.13, 0.5). Bands are paired in order of energy, which understates a splitting where they cross. By BoltzTraP2, at 300 K and with one relaxation time for both spins, a current is polarised by up to 8%, one way along [1 1 0] and the other way along [1 −1 0]. Here k is in the reciprocal axes of the conventional cell.", "The remaining notes are on the crystal's structure and ground state.", "DFT often gives a metal weak moments that the real one lacks, so this one's may not be real."]}, "run_times": {"this_property": ["r²SCAN single point with band energies (10 atoms, 400 k-points, bands at 504 k-points, spin-polarised): 93 s on 16 vCPUs (Intel Xeon).", "BoltzTraP2, band interpolation and Boltzmann transport for one spin (10 atoms, 11 bands, 147 irreducible k-points): 3 s on 16 vCPUs (AMD EPYC).", "r²SCAN single point (10 atoms, 192 k-points, spin-polarised): 70 s on 4 vCPUs (Intel Xeon).", "r²SCAN single point, 6 runs (20 atoms, 96 k-points, spin-polarised): 23 s to 1.8 min each on 16 vCPUs, summing to 5.2 min.", "Together these used 1.9 vCPU-hours."]}}